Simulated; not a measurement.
{"formula": "C8H6CdClN3O3S", "space_group": "P2_1", "property": "infrared spectrum", "method": {"name": "r²SCAN+rVV10, from the harmonic vibrations at Γ and the Born charges, with the response to a field in r²SCAN", "program": "dft", "known_error": "In our tests of r²SCAN on 200 measured infrared and Raman lines of 41 crystals, half of the frequencies were within 1.6% and nine in ten within 7%, soft ones worst, but no intensity was compared with a measurement."}, "notes": ["By symmetry, the optical modes are 68A + 67B, seen in both Raman and infrared spectra.", "Only a few kinds of bond are examined in naming a mode's motion, so it may also stretch others.", "The lines are at their harmonic, transverse frequencies. Stability away from Γ wasn't calculated. Intensities are areas, averaged over directions and for a mole of the formula as it's written. A relative one has the largest as 100. Brackets give the direction of the field that is absorbed. Only the main shares of the kinetic energy are given.", "Harmonic stretches of bonds to H lie several per cent above the real ones.", "The remaining notes are on the crystal's structure and ground state.", "The gap in r²SCAN+rVV10 is typically 20 to 30% too narrow, by our tests."], "structure": {"cell": {"a": 6.55, "b": 7.757, "c": 10.353, "beta": 99.32}, "sites": [["Cd", "2a", 0.0141, 0.0004, 0.4935], ["C", "2a", 0.0299, 0.7918, 0.9763], ["C", "2a", 0.0219, 0.247, 0.903], ["C", "2a", 0.12, 0.2872, 0.1352], ["C", "2a", 0.2216, 0.1964, 0.8919], ["C", "2a", 0.3192, 0.2371, 0.1228], ["C", "2a", 0.3714, 0.1898, 0.0029], ["C", "2a", 0.3964, 0.6041, 0.7204], ["C", "2a", 0.4344, 0.8801, 0.7006], ["O", "2a", 0.1212, 0.6124, 0.3226], ["O", "2a", 0.1305, 0.926, 0.3008], ["O", "2a", 0.3654, 0.7471, 0.1996], ["N", "2a", 0.2447, 0.6598, 0.6324], ["N", "2a", 0.2676, 0.834, 0.6203], ["N", "2a", 0.4815, 0.2391, 0.2333], ["H", "2a", 0.0849, 0.3222, 0.2303], ["H", "2a", 0.1864, 0.8317, 0.97], ["H", "2a", 0.2605, 0.1658, 0.7968], ["H", "2a", 0.4281, 0.4719, 0.7501], ["H", "2a", 0.4983, 1.0087, 0.7141], ["H", "2a", 0.4717, 0.6528, 0.0049], ["S", "2a", 0.1647, 0.7585, 0.2416], ["Cl", "2a", 0.2594, 0.2591, 0.5162]], "relaxed_in": "r²SCAN+rVV10", "starting_structure": "a measured one from the Crystallography Open Database"}, "values": {"infrared_active_lines": 135, "strongest_line_cm-1": 1174, "its_intensity_km_per_mol": 729, "total_intensity_km_per_mol": 4557, "highest_polar_longitudinal_frequency_cm-1": 3219, "lines": [{"frequency_cm-1": 56, "symmetry": "A (∥ b)", "relative_intensity": 0, "raman_active": true, "kinetic_energy": "Cd 57%"}, {"frequency_cm-1": 59, "symmetry": "B (⊥ b)", "relative_intensity": 0, "raman_active": true, "kinetic_energy": "C 36%, O 34%", "motion": "turns C₈H₆O₃N₃S groups"}, {"frequency_cm-1": 65, "symmetry": "A (∥ b)", "relative_intensity": 0, "raman_active": true, "kinetic_energy": "Cd 47%, C 26%"}, {"frequency_cm-1": 71, "symmetry": "A (∥ b)", "relative_intensity": 0, "raman_active": true, "kinetic_energy": "C 41%, N 24%"}, {"frequency_cm-1": 78, "symmetry": "B (⊥ b)", "relative_intensity": 0, "raman_active": true, "kinetic_energy": "C 57%, O 16%"}, {"frequency_cm-1": 82, "symmetry": "A (∥ b)", "relative_intensity": 0, "raman_active": true, "kinetic_energy": "C 38%, O 23%", "motion": "shifts C₈H₆O₃N₃S groups"}, {"frequency_cm-1": 95, "symmetry": "B (⊥ b)", "relative_intensity": 0, "raman_active": true, "kinetic_energy": "C 40%, Cd 29%"}, {"frequency_cm-1": 96, "symmetry": "A (∥ b)", "relative_intensity": 0, "raman_active": true, "kinetic_energy": "Cl 35%, O 26%, C 21%"}, {"frequency_cm-1": 98, "symmetry": "B (⊥ b)", "relative_intensity": 0, "raman_active": true, "kinetic_energy": "Cl 29%, Cd 28%"}, {"frequency_cm-1": 101, "symmetry": "A (∥ b)", "relative_intensity": 1, "raman_active": true, "kinetic_energy": "Cl 50%, O 20%, C 18%"}, {"frequency_cm-1": 103, "symmetry": "A (∥ b)", "relative_intensity": 3, "raman_active": true, "kinetic_energy": "Cd 37%, O 19%, C 18%"}, {"frequency_cm-1": 108, "symmetry": "B (⊥ b)", "relative_intensity": 3, "raman_active": true, "kinetic_energy": "Cl 58%, Cd 18%"}, {"frequency_cm-1": 114, "symmetry": "B (⊥ b)", "relative_intensity": 2, "raman_active": true, "kinetic_energy": "C 44%, O 20%"}, {"frequency_cm-1": 116, "symmetry": "A (∥ b)", "relative_intensity": 2, "raman_active": true, "kinetic_energy": "C 51%"}, {"frequency_cm-1": 128, "symmetry": "B (⊥ b)", "relative_intensity": 0, "raman_active": true, "kinetic_energy": "C 36%, O 21%, N 15%", "motion": "bends C₈H₆O₃N₃S groups"}, {"frequency_cm-1": 132, "symmetry": "A (∥ b)", "relative_intensity": 0, "raman_active": true, "kinetic_energy": "C 40%, O 21%, N 16%"}, {"frequency_cm-1": 135, "symmetry": "B (⊥ b)", "relative_intensity": 0, "raman_active": true, "kinetic_energy": "C 40%, N 19%", "motion": "bends C₈H₆O₃N₃S groups"}, {"frequency_cm-1": 136, "symmetry": "A (∥ b)", "relative_intensity": 0, "raman_active": true, "kinetic_energy": "C 46%, N 17%", "motion": "bends C₈H₆O₃N₃S groups"}, {"frequency_cm-1": 139, "symmetry": "B (⊥ b)", "relative_intensity": 2, "raman_active": true, "kinetic_energy": "O 39%, Cd 37%"}, {"frequency_cm-1": 145, "symmetry": "B (⊥ b)", "relative_intensity": 3, "raman_active": true, "kinetic_energy": "O 39%, N 24%, C 20%", "motion": "bends C₈H₆O₃N₃S groups"}, {"frequency_cm-1": 149, "symmetry": "A (∥ b)", "relative_intensity": 0, "raman_active": true, "kinetic_energy": "O 41%, C 21%, N 15%"}, {"frequency_cm-1": 159, "symmetry": "B (⊥ b)", "relative_intensity": 2, "raman_active": true, "kinetic_energy": "N 42%, C 26%, O 15%", "motion": "bends C₈H₆O₃N₃S groups"}, {"frequency_cm-1": 159, "symmetry": "A (∥ b)", "relative_intensity": 0, "raman_active": true, "kinetic_energy": "C 28%, N 26%, Cd 18%"}, {"frequency_cm-1": 168, "symmetry": "B (⊥ b)", "relative_intensity": 7, "raman_active": true, "kinetic_energy": "O 32%, Cd 25%, C 17%"}, {"frequency_cm-1": 179, "symmetry": "A (∥ b)", "relative_intensity": 3, "raman_active": true, "kinetic_energy": "N 27%, C 19%, O 17%"}, {"frequency_cm-1": 185, "symmetry": "A (∥ b)", "relative_intensity": 5, "raman_active": true, "kinetic_energy": "O 26%, C 25%, N 25%", "motion": "bends C₈H₆O₃N₃S groups"}, {"frequency_cm-1": 190, "symmetry": "B (⊥ b)", "relative_intensity": 6, "raman_active": true, "kinetic_energy": "C 26%, Cl 22%, O 18%"}, {"frequency_cm-1": 193, "symmetry": "A (∥ b)", "relative_intensity": 0, "raman_active": true, "kinetic_energy": "Cl 55%, O 24%"}, {"frequency_cm-1": 203, "symmetry": "B (⊥ b)", "relative_intensity": 0, "raman_active": true, "kinetic_energy": "O 40%, C 27%, N 17%", "motion": "bends C₈H₆O₃N₃S groups"}, {"frequency_cm-1": 206, "symmetry": "A (∥ b)", "relative_intensity": 1, "raman_active": true, "kinetic_energy": "O 33%, C 25%, Cl 18%", "motion": "bends C₈H₆O₃N₃S groups"}, {"frequency_cm-1": 228, "symmetry": "B (⊥ b)", "relative_intensity": 5, "raman_active": true, "kinetic_energy": "Cl 54%, Cd 23%"}, {"frequency_cm-1": 239, "symmetry": "B (⊥ b)", "relative_intensity": 2, "raman_active": true, "kinetic_energy": "Cl 59%, N 16%"}, {"frequency_cm-1": 247, "symmetry": "A (∥ b)", "relative_intensity": 4, "raman_active": true, "kinetic_energy": "Cl 63%"}, {"frequency_cm-1": 268, "symmetry": "A (∥ b)", "relative_intensity": 0, "raman_active": true, "kinetic_energy": "O 30%, N 25%, C 25%", "motion": "bends C₈H₆O₃N₃S groups"}, {"frequency_cm-1": 280, "symmetry": "B (⊥ b)", "relative_intensity": 1, "raman_active": true, "kinetic_energy": "O 30%, C 26%, N 24%", "motion": "bends C₈H₆O₃N₃S groups"}, {"frequency_cm-1": 294, "symmetry": "A (∥ b)", "relative_intensity": 0, "raman_active": true, "kinetic_energy": "O 35%, C 33%, N 19%", "motion": "bends C₈H₆O₃N₃S groups"}, {"frequency_cm-1": 295, "symmetry": "B (⊥ b)", "relative_intensity": 0, "raman_active": true, "kinetic_energy": "O 37%, C 34%, N 16%", "motion": "bends C₈H₆O₃N₃S groups"}, {"frequency_cm-1": 366, "symmetry": "A (∥ b)", "relative_intensity": 0, "raman_active": true, "kinetic_energy": "O 49%, C 31%", "motion": "bends C₈H₆O₃N₃S groups"}, {"frequency_cm-1": 369, "symmetry": "B (⊥ b)", "relative_intensity": 1, "raman_active": true, "kinetic_energy": "O 48%, C 32%", "motion": "bends C₈H₆O₃N₃S groups"}, {"frequency_cm-1": 416, "symmetry": "B (⊥ b)", "relative_intensity": 0, "raman_active": true, "kinetic_energy": "C 70%, H 26%", "motion": "bends C₈H₆O₃N₃S groups"}, {"frequency_cm-1": 416, "symmetry": "A (∥ b)", "relative_intensity": 0, "raman_active": true, "kinetic_energy": "C 69%, H 25%", "motion": "bends C₈H₆O₃N₃S groups"}, {"frequency_cm-1": 424, "symmetry": "A (∥ b)", "relative_intensity": 0, "raman_active": true, "kinetic_energy": "C 58%, O 25%", "motion": "bends C₈H₆O₃N₃S groups"}, {"frequency_cm-1": 424, "symmetry": "B (⊥ b)", "relative_intensity": 3, "raman_active": true, "kinetic_energy": "C 56%, O 27%", "motion": "bends C₈H₆O₃N₃S groups"}, {"frequency_cm-1": 441, "symmetry": "B (⊥ b)", "relative_intensity": 4, "raman_active": true, "kinetic_energy": "C 60%, N 15%", "motion": "bends C₈H₆O₃N₃S groups"}, {"frequency_cm-1": 442, "symmetry": "A (∥ b)", "relative_intensity": 0, "raman_active": true, "kinetic_energy": "C 60%", "motion": "bends C₈H₆O₃N₃S groups"}, {"frequency_cm-1": 459, "symmetry": "B (⊥ b)", "relative_intensity": 7, "raman_active": true, "kinetic_energy": "C 60%, N 16%, O 15%", "motion": "bends C₈H₆O₃N₃S groups"}, {"frequency_cm-1": 461, "symmetry": "A (∥ b)", "relative_intensity": 0, "raman_active": true, "kinetic_energy": "C 60%, N 16%, O 15%", "motion": "bends C₈H₆O₃N₃S groups"}, {"frequency_cm-1": 525, "symmetry": "A (∥ b)", "relative_intensity": 0, "raman_active": true, "kinetic_energy": "O 45%, C 31%", "motion": "bends C₈H₆O₃N₃S groups"}, {"frequency_cm-1": 527, "symmetry": "B (⊥ b)", "relative_intensity": 1, "raman_active": true, "kinetic_energy": "O 49%, C 28%", "motion": "bends C₈H₆O₃N₃S groups"}, {"frequency_cm-1": 550, "symmetry": "B (⊥ b)", "relative_intensity": 5, "raman_active": true, "kinetic_energy": "O 51%, C 23%, S 16%", "motion": "bends C₈H₆O₃N₃S groups"}, {"frequency_cm-1": 551, "symmetry": "A (∥ b)", "relative_intensity": 0, "raman_active": true, "kinetic_energy": "O 54%, C 22%, S 16%", "motion": "bends C₈H₆O₃N₃S groups"}, {"frequency_cm-1": 577, "symmetry": "A (∥ b)", "relative_intensity": 19, "raman_active": true, "kinetic_energy": "O 37%, C 30%, H 18%", "motion": "bends C₈H₆O₃N₃S groups"}, {"frequency_cm-1": 583, "symmetry": "B (⊥ b)", "relative_intensity": 0, "raman_active": true, "kinetic_energy": "O 35%, C 34%, H 18%", "motion": "bends C₈H₆O₃N₃S groups"}, {"frequency_cm-1": 624, "symmetry": "A (∥ b)", "relative_intensity": 0, "raman_active": true, "kinetic_energy": "C 37%, S 28%, O 22%", "motion": "bends C₈H₆O₃N₃S groups"}, {"frequency_cm-1": 625, "symmetry": "B (⊥ b)", "relative_intensity": 28, "raman_active": true, "kinetic_energy": "S 43%, O 32%, C 20%", "motion": "bends C₈H₆O₃N₃S groups"}, {"frequency_cm-1": 636, "symmetry": "B (⊥ b)", "relative_intensity": 4, "raman_active": true, "kinetic_energy": "C 81%", "motion": "bends C₈H₆O₃N₃S groups"}, {"frequency_cm-1": 640, "symmetry": "A (∥ b)", "relative_intensity": 0, "raman_active": true, "kinetic_energy": "C 63%", "motion": "bends C₈H₆O₃N₃S groups"}, {"frequency_cm-1": 683, "symmetry": "B (⊥ b)", "relative_intensity": 6, "raman_active": true, "kinetic_energy": "N 45%, C 37%, H 18%", "motion": "bends C₈H₆O₃N₃S groups"}, {"frequency_cm-1": 686, "symmetry": "A (∥ b)", "relative_intensity": 0, "raman_active": true, "kinetic_energy": "N 73%, C 20%", "motion": "bends C₈H₆O₃N₃S groups"}, {"frequency_cm-1": 687, "symmetry": "B (⊥ b)", "relative_intensity": 0, "raman_active": true, "kinetic_energy": "N 73%, C 20%", "motion": "bends C₈H₆O₃N₃S groups"}, {"frequency_cm-1": 688, "symmetry": "A (∥ b)", "relative_intensity": 0, "raman_active": true, "kinetic_energy": "N 43%, C 37%, H 17%", "motion": "bends C₈H₆O₃N₃S groups"}, {"frequency_cm-1": 743, "symmetry": "B (⊥ b)", "relative_intensity": 0, "raman_active": true, "kinetic_energy": "C 81%, H 17%", "motion": "bends C₈H₆O₃N₃S groups"}, {"frequency_cm-1": 745, "symmetry": "A (∥ b)", "relative_intensity": 0, "raman_active": true, "kinetic_energy": "C 81%, H 16%", "motion": "bends C₈H₆O₃N₃S groups"}, {"frequency_cm-1": 763, "symmetry": "A (∥ b)", "relative_intensity": 0, "raman_active": true, "kinetic_energy": "C 76%"}, {"frequency_cm-1": 765, "symmetry": "B (⊥ b)", "relative_intensity": 10, "raman_active": true, "kinetic_energy": "C 75%"}, {"frequency_cm-1": 850, "symmetry": "B (⊥ b)", "relative_intensity": 2, "raman_active": true, "kinetic_energy": "H 66%, C 33%", "motion": "bends C₈H₆O₃N₃S groups"}, {"frequency_cm-1": 850, "symmetry": "A (∥ b)", "relative_intensity": 10, "raman_active": true, "kinetic_energy": "H 65%, C 34%", "motion": "bends C₈H₆O₃N₃S groups"}, {"frequency_cm-1": 854, "symmetry": "A (∥ b)", "relative_intensity": 2, "raman_active": true, "kinetic_energy": "H 75%, C 25%", "motion": "bends C₈H₆O₃N₃S groups"}, {"frequency_cm-1": 858, "symmetry": "B (⊥ b)", "relative_intensity": 5, "raman_active": true, "kinetic_energy": "H 73%, C 26%", "motion": "bends C₈H₆O₃N₃S groups"}, {"frequency_cm-1": 890, "symmetry": "A (∥ b)", "relative_intensity": 0, "raman_active": true, "kinetic_energy": "H 75%, C 24%", "motion": "bends C₈H₆O₃N₃S groups"}, {"frequency_cm-1": 891, "symmetry": "B (⊥ b)", "relative_intensity": 2, "raman_active": true, "kinetic_energy": "H 75%, C 23%", "motion": "bends C₈H₆O₃N₃S groups"}, {"frequency_cm-1": 918, "symmetry": "B (⊥ b)", "relative_intensity": 5, "raman_active": true, "kinetic_energy": "H 75%, C 21%", "motion": "bends C₈H₆O₃N₃S groups"}, {"frequency_cm-1": 920, "symmetry": "A (∥ b)", "relative_intensity": 0, "raman_active": true, "kinetic_energy": "H 75%, C 21%", "motion": "bends C₈H₆O₃N₃S groups"}, {"frequency_cm-1": 978, "symmetry": "B (⊥ b)", "relative_intensity": 0, "raman_active": true, "kinetic_energy": "H 73%, C 26%", "motion": "bends C₈H₆O₃N₃S groups"}, {"frequency_cm-1": 978, "symmetry": "A (∥ b)", "relative_intensity": 0, "raman_active": true, "kinetic_energy": "H 73%, C 26%", "motion": "bends C₈H₆O₃N₃S groups"}, {"frequency_cm-1": 983, "symmetry": "A (∥ b)", "relative_intensity": 0, "raman_active": true, "kinetic_energy": "H 66%, C 31%", "motion": "bends C₈H₆O₃N₃S groups"}, {"frequency_cm-1": 984, "symmetry": "B (⊥ b)", "relative_intensity": 1, "raman_active": true, "kinetic_energy": "H 66%, C 32%", "motion": "bends C₈H₆O₃N₃S groups"}, {"frequency_cm-1": 1000, "symmetry": "A (∥ b)", "relative_intensity": 0, "raman_active": true, "kinetic_energy": "C 55%, N 23%, H 16%", "motion": "bends C₈H₆O₃N₃S groups"}, {"frequency_cm-1": 1000, "symmetry": "B (⊥ b)", "relative_intensity": 7, "raman_active": true, "kinetic_energy": "C 55%, N 24%", "motion": "bends C₈H₆O₃N₃S groups"}, {"frequency_cm-1": 1017, "symmetry": "B (⊥ b)", "relative_intensity": 0, "raman_active": true, "kinetic_energy": "N 71%, C 25%", "motion": "bends C₈H₆O₃N₃S groups"}, {"frequency_cm-1": 1017, "symmetry": "A (∥ b)", "relative_intensity": 2, "raman_active": true, "kinetic_energy": "N 71%, C 25%", "motion": "bends C₈H₆O₃N₃S groups"}, {"frequency_cm-1": 1029, "symmetry": "A (∥ b)", "relative_intensity": 0, "raman_active": true, "kinetic_energy": "O 41%, C 36%"}, {"frequency_cm-1": 1029, "symmetry": "B (⊥ b)", "relative_intensity": 40, "raman_active": true, "kinetic_energy": "O 45%, C 34%"}, {"frequency_cm-1": 1051, "symmetry": "B (⊥ b)", "relative_intensity": 6, "raman_active": true, "kinetic_energy": "C 39%, H 27%, O 26%"}, {"frequency_cm-1": 1053, "symmetry": "A (∥ b)", "relative_intensity": 0, "raman_active": true, "kinetic_energy": "C 39%, O 28%, H 28%"}, {"frequency_cm-1": 1075, "symmetry": "B (⊥ b)", "relative_intensity": 25, "raman_active": true, "kinetic_energy": "N 67%, H 21%", "motion": "stretches N–N"}, {"frequency_cm-1": 1075, "symmetry": "A (∥ b)", "relative_intensity": 0, "raman_active": true, "kinetic_energy": "N 68%, H 18%", "motion": "stretches N–N"}, {"frequency_cm-1": 1120, "symmetry": "A (∥ b)", "relative_intensity": 0, "raman_active": true, "kinetic_energy": "C 48%, H 45%"}, {"frequency_cm-1": 1121, "symmetry": "B (⊥ b)", "relative_intensity": 6, "raman_active": true, "kinetic_energy": "H 71%, C 26%", "motion": "bends C₈H₆O₃N₃S groups"}, {"frequency_cm-1": 1121, "symmetry": "A (∥ b)", "relative_intensity": 0, "raman_active": true, "kinetic_energy": "H 53%, C 41%"}, {"frequency_cm-1": 1126, "symmetry": "B (⊥ b)", "relative_intensity": 1, "raman_active": true, "kinetic_energy": "C 64%, H 25%"}, {"frequency_cm-1": 1132, "symmetry": "B (⊥ b)", "relative_intensity": 24, "raman_active": true, "kinetic_energy": "C 55%, H 29%"}, {"frequency_cm-1": 1134, "symmetry": "A (∥ b)", "relative_intensity": 0, "raman_active": true, "kinetic_energy": "C 56%, H 28%"}, {"frequency_cm-1": 1174, "symmetry": "A (∥ b)", "relative_intensity": 100, "raman_active": true, "kinetic_energy": "O 56%, S 42%", "motion": "stretches S–O antisymmetrically"}, {"frequency_cm-1": 1178, "symmetry": "B (⊥ b)", "relative_intensity": 2, "raman_active": true, "kinetic_energy": "O 56%, S 41%", "motion": "stretches S–O antisymmetrically"}, {"frequency_cm-1": 1188, "symmetry": "B (⊥ b)", "relative_intensity": 9, "raman_active": true, "kinetic_energy": "H 83%", "motion": "bends C₈H₆O₃N₃S groups"}, {"frequency_cm-1": 1188, "symmetry": "A (∥ b)", "relative_intensity": 0, "raman_active": true, "kinetic_energy": "H 83%", "motion": "bends C₈H₆O₃N₃S groups"}, {"frequency_cm-1": 1225, "symmetry": "A (∥ b)", "relative_intensity": 0, "raman_active": true, "kinetic_energy": "H 62%, N 18%", "motion": "bends C₈H₆O₃N₃S groups"}, {"frequency_cm-1": 1225, "symmetry": "B (⊥ b)", "relative_intensity": 11, "raman_active": true, "kinetic_energy": "H 66%, N 19%", "motion": "bends C₈H₆O₃N₃S groups"}, {"frequency_cm-1": 1234, "symmetry": "B (⊥ b)", "relative_intensity": 76, "raman_active": true, "kinetic_energy": "O 38%, S 30%, H 18%", "motion": "stretches S–O antisymmetrically"}, {"frequency_cm-1": 1235, "symmetry": "A (∥ b)", "relative_intensity": 1, "raman_active": true, "kinetic_energy": "O 32%, S 25%, H 23%", "motion": "stretches S–O antisymmetrically"}, {"frequency_cm-1": 1259, "symmetry": "B (⊥ b)", "relative_intensity": 17, "raman_active": true, "kinetic_energy": "H 31%, C 29%, N 24%"}, {"frequency_cm-1": 1262, "symmetry": "A (∥ b)", "relative_intensity": 0, "raman_active": true, "kinetic_energy": "H 30%, C 26%, N 20%"}, {"frequency_cm-1": 1309, "symmetry": "A (∥ b)", "relative_intensity": 3, "raman_active": true, "kinetic_energy": "H 44%, C 34%, N 22%"}, {"frequency_cm-1": 1309, "symmetry": "B (⊥ b)", "relative_intensity": 0, "raman_active": true, "kinetic_energy": "H 46%, C 33%, N 20%", "motion": "bends C₈H₆O₃N₃S groups"}, {"frequency_cm-1": 1327, "symmetry": "A (∥ b)", "relative_intensity": 3, "raman_active": true, "kinetic_energy": "H 38%, C 38%, N 24%"}, {"frequency_cm-1": 1328, "symmetry": "B (⊥ b)", "relative_intensity": 0, "raman_active": true, "kinetic_energy": "C 38%, H 36%, N 26%"}, {"frequency_cm-1": 1370, "symmetry": "A (∥ b)", "relative_intensity": 0, "raman_active": true, "kinetic_energy": "C 93%", "motion": "stretches C–C antisymmetrically"}, {"frequency_cm-1": 1370, "symmetry": "B (⊥ b)", "relative_intensity": 0, "raman_active": true, "kinetic_energy": "C 94%", "motion": "stretches C–C antisymmetrically"}, {"frequency_cm-1": 1397, "symmetry": "B (⊥ b)", "relative_intensity": 0, "raman_active": true, "kinetic_energy": "N 60%, C 30%", "motion": "stretches C–N"}, {"frequency_cm-1": 1398, "symmetry": "A (∥ b)", "relative_intensity": 0, "raman_active": true, "kinetic_energy": "N 59%, C 31%", "motion": "stretches C–N"}, {"frequency_cm-1": 1429, "symmetry": "B (⊥ b)", "relative_intensity": 2, "raman_active": true, "kinetic_energy": "C 71%, H 26%", "motion": "stretches C–C"}, {"frequency_cm-1": 1430, "symmetry": "A (∥ b)", "relative_intensity": 0, "raman_active": true, "kinetic_energy": "C 71%, H 26%", "motion": "stretches C–C"}, {"frequency_cm-1": 1497, "symmetry": "B (⊥ b)", "relative_intensity": 0, "raman_active": true, "kinetic_energy": "C 45%, N 42%", "motion": "stretches C–N"}, {"frequency_cm-1": 1497, "symmetry": "A (∥ b)", "relative_intensity": 0, "raman_active": true, "kinetic_energy": "C 45%, N 42%", "motion": "stretches C–N"}, {"frequency_cm-1": 1518, "symmetry": "B (⊥ b)", "relative_intensity": 6, "raman_active": true, "kinetic_energy": "C 62%, H 34%"}, {"frequency_cm-1": 1519, "symmetry": "A (∥ b)", "relative_intensity": 0, "raman_active": true, "kinetic_energy": "C 62%, H 35%"}, {"frequency_cm-1": 1553, "symmetry": "B (⊥ b)", "relative_intensity": 33, "raman_active": true, "kinetic_energy": "C 54%, N 28%, H 18%", "motion": "stretches C–N antisymmetrically"}, {"frequency_cm-1": 1553, "symmetry": "A (∥ b)", "relative_intensity": 0, "raman_active": true, "kinetic_energy": "C 54%, N 29%, H 17%", "motion": "stretches C–N antisymmetrically"}, {"frequency_cm-1": 1616, "symmetry": "A (∥ b)", "relative_intensity": 0, "raman_active": true, "kinetic_energy": "C 93%", "motion": "stretches C–C"}, {"frequency_cm-1": 1616, "symmetry": "B (⊥ b)", "relative_intensity": 0, "raman_active": true, "kinetic_energy": "C 93%", "motion": "stretches C–C"}, {"frequency_cm-1": 1627, "symmetry": "B (⊥ b)", "relative_intensity": 1, "raman_active": true, "kinetic_energy": "C 90%", "motion": "stretches C–C"}, {"frequency_cm-1": 1627, "symmetry": "A (∥ b)", "relative_intensity": 0, "raman_active": true, "kinetic_energy": "C 91%", "motion": "stretches C–C"}, {"frequency_cm-1": 3185, "symmetry": "A (∥ b)", "relative_intensity": 0, "raman_active": true, "kinetic_energy": "H 92%", "motion": "stretches C–H"}, {"frequency_cm-1": 3185, "symmetry": "B (⊥ b)", "relative_intensity": 0, "raman_active": true, "kinetic_energy": "H 92%", "motion": "stretches C–H"}, {"frequency_cm-1": 3192, "symmetry": "A (∥ b)", "relative_intensity": 0, "raman_active": true, "kinetic_energy": "H 92%", "motion": "stretches C–H"}, {"frequency_cm-1": 3192, "symmetry": "B (⊥ b)", "relative_intensity": 0, "raman_active": true, "kinetic_energy": "H 92%", "motion": "stretches C–H"}, {"frequency_cm-1": 3200, "symmetry": "B (⊥ b)", "relative_intensity": 4, "raman_active": true, "kinetic_energy": "H 91%", "motion": "stretches C–H"}, {"frequency_cm-1": 3200, "symmetry": "A (∥ b)", "relative_intensity": 20, "raman_active": true, "kinetic_energy": "H 91%", "motion": "stretches C–H"}, {"frequency_cm-1": 3203, "symmetry": "A (∥ b)", "relative_intensity": 18, "raman_active": true, "kinetic_energy": "H 91%", "motion": "stretches C–H"}, {"frequency_cm-1": 3203, "symmetry": "B (⊥ b)", "relative_intensity": 4, "raman_active": true, "kinetic_energy": "H 91%", "motion": "stretches C–H"}, {"frequency_cm-1": 3213, "symmetry": "B (⊥ b)", "relative_intensity": 1, "raman_active": true, "kinetic_energy": "H 91%", "motion": "stretches C–H"}, {"frequency_cm-1": 3213, "symmetry": "A (∥ b)", "relative_intensity": 0, "raman_active": true, "kinetic_energy": "H 92%", "motion": "stretches C–H"}, {"frequency_cm-1": 3218, "symmetry": "A (∥ b)", "relative_intensity": 6, "raman_active": true, "kinetic_energy": "H 90%", "motion": "stretches C–H"}, {"frequency_cm-1": 3219, "symmetry": "B (⊥ b)", "relative_intensity": 10, "raman_active": true, "kinetic_energy": "H 90%", "motion": "stretches C–H"}]}, "ground_state": {"method": "r²SCAN+rVV10", "program": "dft", "energy_above_hull_meV_per_atom": 251, "magnetic_order": "none"}, "notes_on_the_results": {"notes": ["The Born charges, as means over directions and each element's atoms, are 2.59 for Cd, 0.06 for C, −1.54 for O, −0.62 for N, 0.20 for H, 3.31 for S and −1.06 for Cl. A line's dipole needn't follow from the mean Born charges, since their principal values run from −0.42 to 1.24 for C, from −2.63 to −0.97 for O, from −1.24 to −0.14 for N and from −0.03 to 0.54 for H."]}, "run_times": {"this_property": ["r²SCAN+rVV10 finite-difference Γ-point phonons with their ground state (46 atoms, 24 k-points): 26 min on 16 vCPUs (Intel Xeon).", "r²SCAN DFPT permittivity and Born charges with their ground state (46 atoms, 24 k-points, further k-points of its own for the field's response): 65 s on 16 vCPUs (Intel Xeon).", "Together these used 7.2 vCPU-hours."]}}